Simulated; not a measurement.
{"material": "β-Al₁.₂₅In₀.₂₅Ga₀.₅O₃/β-Al₀.₅Ga₁.₅O₃ on β-Al₀.₅Ga₁.₅O₃(−201)", "family": "junctions of β-Ga₂O₃'s alloys", "design": {"substrate": "beta-Al0.5Ga1.5O3", "face": "-201", "first": "beta-Al1.25In0.25Ga0.5O3", "second": "beta-Al0.5Ga1.5O3"}, "junction": "β-Al₁.₂₅In₀.₂₅Ga₀.₅O₃/β-Al₀.₅Ga₁.₅O₃ on β-Al₀.₅Ga₁.₅O₃(−201)", "structure": "β-gallia", "substrate": "β-Al₀.₅Ga₁.₅O₃", "face": "(−201)", "method": {"program": "dft", "version": "0.2.0 for most permittivities and relaxations of superlattices", "settings": "PAW at 520 eV. Each layer is relaxed in r²SCAN as a strained bulk crystal. Its band edges are those of a dielectric-dependent hybrid, which is PBE0 with its share of exact exchange set once to the inverse of the layer's electronic permittivity in r²SCAN. r²SCAN adds the shifts from a finer k-mesh and from spin–orbit coupling. The potentials at the atoms of an r²SCAN superlattice line up the two layers, whose middles are held while the interfaces relax, and the barriers are the mean of its two interfaces'."}, "check_against_measurements": {"summary": "The barrier for electrons was compared with 10 measured junctions of β-(Al,Ga)₂O₃ on β-Ga₂O₃ (Bhuiyan et al., 2020, 2021 and 2023; Wakabayashi et al., 2018), each a valence offset from photoemission plus measured gaps, with up to 52% Al, which was rounded to eighths. Its mean error was 0.07 eV in a value and 0.12 eV in a change between two junctions, but nine of the ten come from one laboratory and are uncertain by 0.15 to 0.2 eV, and four are on (100), which isn't offered here since its calculated value depends by up to 0.2 eV on where the alloy's cell is cut. The barrier for holes, on which the type of alignment rests, failed its check, and the face's effect, alloys with In or more Al, other substrates and the gaps are unchecked.", "properties": {"barrier for electrons": {"bar": "met", "least_change_taken_as_resolved": "0.2 eV"}}, "failed": {"barrier for holes": "an error in a change of 0.133 eV, against a bar of 0.06 and 0.125 for predicting no change"}}, "warnings": "An alloy is one small ordered cell, the interfaces are undoped, and the atoms don't vibrate. Whether a layer could be grown, or would relax its strain, separate or take another structure, is untested.", "definitions": "The barrier for electrons is the second layer's conduction edge less the first's, and that for holes is the first's valence edge less the second's. Of the four methods, the last is the result, and the only one that the check against measurements speaks of. The substrate only sets the lattice in the plane. Strain is positive under tension, against a lattice that in an alloy is interpolated linearly between calculated ones.", "barriers_from_the_first_layer_into_the_second_eV": {"r²SCAN": {"electrons": -0.403, "holes": 0.124}, "HSE06": {"electrons": -0.345, "holes": 0.1}, "dielectric-dependent hybrid": {"electrons": -0.416, "holes": -0.05}, "that hybrid with spin–orbit coupling": {"electrons": -0.416, "holes": -0.05}}, "calculated_alignment": "between straddling and staggered, as one barrier is under 0.1 eV", "layers": [{"material": "β-Al₁.₂₅In₀.₂₅Ga₀.₅O₃", "is_an_ordered_model_of_an_alloy": true, "strains_along_the_cell_vectors_in_the_plane_percent": [-0.36, 0.07], "principal_strains_in_the_plane_percent": [-0.36, 0.07], "strain_along_the_growth_percent": 0.18, "mean_bonds_A": {"In–O": 2.125, "Al–O": 1.949, "Al–O in tetrahedra": 1.782, "Ga–O in tetrahedra": 1.836}, "electronic_permittivity_r2scan": 3.31, "share_of_exact_exchange": 0.302, "orbitals_of_the_edges_r2scan": {"valence": {"O 2p": 0.978, "Al 3p": 0.013}, "conduction": {"O 2s": 0.278, "O 2p": 0.115, "In 5s": 0.177, "In 5p": 0.007, "Al 3s": 0.153, "Al 3p": 0.015, "Ga 4s": 0.251}}, "gap_eV": {"r²SCAN": 3.648, "HSE06": 4.747, "dielectric-dependent hybrid": 6.019, "that hybrid with spin–orbit coupling": 6.019}, "structure_before_relaxing_A": {"symbols": ["O", "O", "O", "O", "O", "O", "O", "O", "O", "O", "O", "O", "In", "Al", "Al", "Al", "Al", "Ga", "Al", "Ga"], "cell": [[14.598322, 0.0, 0.0], [0.0, 3.007, 0.0], [3.395064, 0.0, 4.638305]], "positions": [[3.262239, 0.0, 1.006512], [10.561399, 1.5035, 1.006512], [12.936513, 0.0, 1.020427], [5.637352, 1.5035, 1.020427], [8.14046, 0.0, 1.229151], [15.439621, 1.5035, 1.229151], [9.852926, 0.0, 3.409154], [2.553765, 1.5035, 3.409154], [5.056873, 0.0, 3.617878], [12.356034, 1.5035, 3.617878], [14.731147, 0.0, 3.631793], [7.431986, 1.5035, 3.631793], [4.9838, 0.0, 0.02783], [12.282961, 1.5035, 0.02783], [13.009586, 0.0, 4.610476], [5.710425, 1.5035, 4.610476], [14.591572, 0.0, 1.785748], [7.292412, 1.5035, 1.785748], [3.401813, 0.0, 2.852558], [10.700974, 1.5035, 2.852558]]}, "structure_after_relaxing_A": {"symbols": ["O", "O", "O", "O", "O", "O", "O", "O", "O", "O", "O", "O", "In", "Al", "Al", "Al", "Al", "Ga", "Al", "Ga"], "cell": [[14.598322, 0.0, 0.0], [0.0, 3.007, 0.0], [3.418275, 0.0, 4.642347]], "positions": [[3.052923, 0.0, 1.097907], [10.670396, 1.5035, 0.91821], [12.971611, 0.0, 0.954772], [5.707795, 1.5035, 1.209702], [8.310989, 0.0, 1.186205], [15.317678, 1.5035, 1.267483], [10.039791, 0.0, 3.33945], [2.536642, 1.5035, 3.409501], [4.861542, 0.0, 3.746291], [12.510607, 1.5035, 3.646498], [14.779745, 0.0, 3.588856], [7.238174, 1.5035, 3.612315], [4.954899, 0.0, 0.014586], [12.32049, 1.5035, -0.040639], [13.159074, 0.0, 4.600628], [5.53927, 1.5035, 4.671186], [14.548556, 0.0, 1.785297], [7.420073, 1.5035, 1.762344], [3.310355, 0.0, 2.887963], [10.91536, 1.5035, 2.764919]]}}, {"material": "β-Al₀.₅Ga₁.₅O₃", "is_an_ordered_model_of_an_alloy": true, "strains_along_the_cell_vectors_in_the_plane_percent": [0.0, 0.0], "principal_strains_in_the_plane_percent": [0.0, 0.0], "strain_along_the_growth_percent": -0.04, "mean_bonds_A": {"Al–O": 1.941, "Ga–O": 1.99, "Ga–O in tetrahedra": 1.843}, "electronic_permittivity_r2scan": 3.56, "share_of_exact_exchange": 0.281, "orbitals_of_the_edges_r2scan": {"valence": {"O 2p": 0.984, "Ga 3d": 0.011}, "conduction": {"O 2s": 0.307, "O 2p": 0.046, "Al 3s": 0.075, "Ga 4s": 0.559, "Ga 4p": 0.012}}, "gap_eV": {"r²SCAN": 3.37, "HSE06": 4.502, "dielectric-dependent hybrid": 5.553, "that hybrid with spin–orbit coupling": 5.554}, "structure_before_relaxing_A": {"symbols": ["O", "O", "O", "O", "O", "O", "O", "O", "O", "O", "O", "O", "Al", "Ga", "Al", "Ga", "Ga", "Ga", "Ga", "Ga"], "cell": [[14.598322, 0.0, 0.0], [0.0, 3.007, 0.0], [3.398324, 0.0, 4.651937]], "positions": [[3.262946, 0.0, 1.00947], [10.562107, 1.5035, 1.00947], [12.93723, 0.0, 1.023426], [5.638069, 1.5035, 1.023426], [8.141324, 0.0, 1.232763], [15.440485, 1.5035, 1.232763], [9.855323, 0.0, 3.419173], [2.556162, 1.5035, 3.419173], [5.059416, 0.0, 3.62851], [12.358577, 1.5035, 3.62851], [14.7337, 0.0, 3.642466], [7.434539, 1.5035, 3.642466], [4.983819, 0.0, 0.027912], [12.28298, 1.5035, 0.027912], [13.012827, 0.0, 4.624025], [5.713666, 1.5035, 4.624025], [14.592828, 0.0, 1.790996], [7.293667, 1.5035, 1.790996], [3.403818, 0.0, 2.860941], [10.702979, 1.5035, 2.860941]]}, "structure_after_relaxing_A": {"symbols": ["O", "O", "O", "O", "O", "O", "O", "O", "O", "O", "O", "O", "Al", "Ga", "Al", "Ga", "Ga", "Ga", "Ga", "Ga"], "cell": [[14.598322, 0.0, 0.0], [0.0, 3.007, 0.0], [3.409314, 0.0, 4.650172]], "positions": [[3.338374, 0.0, 0.98453], [10.512331, 1.5035, 1.007306], [12.917642, -0.0, 1.042019], [5.651701, 1.5035, 0.962062], [8.175895, 0.0, 1.195284], [15.456874, 1.5035, 1.225825], [9.831742, -0.0, 3.454888], [2.550763, 1.5035, 3.424346], [5.089994, 0.0, 3.608153], [12.355935, 1.5035, 3.68811], [14.669262, -0.0, 3.665642], [7.495305, 1.5035, 3.642866], [5.008278, 0.0, 0.000463], [12.252828, 1.5035, 0.022596], [12.999359, -0.0, 4.649708], [5.754809, 1.5035, 4.627576], [14.579031, -0.0, 1.806134], [7.297231, 1.5035, 1.777911], [3.428606, 0.0, 2.844038], [10.710405, 1.5035, 2.872261]]}}], "superlattice": {"thicknesses_A": {"β-Al₀.₅Ga₁.₅O₃": 14.0, "β-Al₁.₂₅In₀.₂₅Ga₀.₅O₃": 13.9}, "atoms_held": [1, 4, 7, 10, 13, 16, 19, 22, 25, 28, 31, 34, 37, 40, 43, 46, 49, 52, 55, 58, 61, 64, 67, 70, 73, 76, 79, 82, 85, 88, 91, 94, 97, 100, 103, 106, 109, 112, 115, 118], "structure_before_relaxing_A": {"symbols": ["O", "O", "O", "O", "O", "O", "O", "O", "O", "O", "O", "O", "O", "O", "O", "O", "O", "O", "O", "O", "O", "O", "O", "O", "O", "O", "O", "O", "O", "O", "O", "O", "O", "O", "O", "O", "Al", "Al", "Al", "Ga", "Ga", "Ga", "Al", "Al", "Al", "Ga", "Ga", "Ga", "Ga", "Ga", "Ga", "Ga", "Ga", "Ga", "Ga", "Ga", "Ga", "Ga", "Ga", "Ga", "O", "O", "O", "O", "O", "O", "O", "O", "O", "O", "O", "O", "O", "O", "O", "O", "O", "O", "O", "O", "O", "O", "O", "O", "O", "O", "O", "O", "O", "O", "O", "O", "O", "O", "O", "O", "In", "In", "In", "Al", "Al", "Al", "Al", "Al", "Al", "Al", "Al", "Al", "Al", "Al", "Al", "Ga", "Ga", "Ga", "Al", "Al", "Al", "Ga", "Ga", "Ga"], "cell": [[14.598322, 0.0, 0.0], [0.0, 3.007, 0.0], [5.884445, 0.0, 27.877557]], "positions": [[3.338374, 0.0, 0.98453], [6.747688, 0.0, 5.634702], [10.157002, 0.0, 10.284874], [10.512331, 1.5035, 1.007306], [13.921645, 1.5035, 5.657478], [2.732637, 1.5035, 10.30765], [12.917642, 0.0, 1.042019], [1.728634, 0.0, 5.692191], [5.137948, 0.0, 10.342363], [5.651701, 1.5035, 0.962062], [9.061015, 1.5035, 5.612234], [12.470329, 1.5035, 10.262406], [8.175895, 0.0, 1.195284], [11.585209, 0.0, 5.845456], [14.994523, 0.0, 10.495628], [0.858552, 1.5035, 1.225825], [4.267866, 1.5035, 5.875997], [7.67718, 1.5035, 10.526169], [9.831742, 0.0, 3.454888], [13.241056, 0.0, 8.10506], [16.65037, 0.0, 12.755232], [2.550763, 1.5035, 3.424346], [5.960077, 1.5035, 8.074518], [9.369391, 1.5035, 12.72469], [5.089994, 0.0, 3.608153], [8.499308, 0.0, 8.258325], [11.908622, 0.0, 12.908497], [12.355935, 1.5035, 3.68811], [15.765249, 1.5035, 8.338282], [4.576241, 1.5035, 12.988454], [14.669262, 0.0, 3.665642], [3.480254, 0.0, 8.315814], [6.889568, 0.0, 12.965986], [7.495305, 1.5035, 3.642866], [10.904619, 1.5035, 8.293038], [14.313933, 1.5035, 12.94321], [5.008278, 0.0, 0.000463], [8.417592, 0.0, 4.650635], [11.826906, 0.0, 9.300807], [12.252828, 1.5035, 0.022596], [1.06382, 1.5035, 4.672768], [4.473134, 1.5035, 9.32294], [12.999359, 0.0, 4.649708], [16.408673, 0.0, 9.29988], [5.219665, 0.0, 13.950052], [5.754809, 1.5035, 4.627576], [9.164123, 1.5035, 9.277748], [12.573437, 1.5035, 13.92792], [14.579031, 0.0, 1.806134], [3.390023, 0.0, 6.456306], [6.799337, 0.0, 11.106478], [7.297231, 1.5035, 1.777911], [10.706545, 1.5035, 6.428083], [14.115859, 1.5035, 11.078255], [3.428606, 0.0, 2.844038], [6.83792, 0.0, 7.49421], [10.247234, 0.0, 12.144382], [10.710405, 1.5035, 2.872261], [14.119719, 1.5035, 7.522433], [2.930711, 1.5035, 12.172605], [13.280865, 0.0, 15.048423], [16.69914, 0.0, 19.69077], [5.519093, 0.0, 24.333117], [6.300016, 1.5035, 14.868726], [9.718291, 1.5035, 19.511073], [13.136566, 1.5035, 24.15342], [8.601231, 0.0, 14.905288], [12.019506, 0.0, 19.547635], [15.437781, 0.0, 24.189982], [15.935737, 1.5035, 15.160218], [4.75569, 1.5035, 19.802565], [8.173965, 1.5035, 24.444912], [3.940609, 0.0, 15.136721], [7.358884, 0.0, 19.779068], [10.777159, 0.0, 24.421415], [10.947298, 1.5035, 15.217999], [14.365573, 1.5035, 19.860346], [17.783848, 1.5035, 24.502693], [5.669411, 0.0, 17.289966], [9.087686, 0.0, 21.932313], [12.505961, 0.0, 26.57466], [12.764584, 1.5035, 17.360017], [16.182859, 1.5035, 22.002364], [19.601134, 1.5035, 26.644711], [15.089484, 0.0, 17.696807], [18.507759, 0.0, 22.339154], [7.327712, 0.0, 26.981501], [8.140227, 1.5035, 17.597014], [11.558502, 1.5035, 22.239361], [14.976777, 1.5035, 26.881708], [10.409365, 0.0, 17.539372], [13.82764, 0.0, 22.181719], [17.245915, 0.0, 26.824066], [17.466116, 1.5035, 17.562831], [6.286069, 1.5035, 22.205178], [9.704344, 1.5035, 26.847525], [15.182841, 0.0, 13.965102], [4.002794, 0.0, 18.607449], [7.421069, 0.0, 23.249796], [7.95011, 1.5035, 13.909877], [11.368385, 1.5035, 18.552224], [14.78666, 1.5035, 23.194571], [8.788694, 0.0, 18.551144], [12.206969, 0.0, 23.193491], [15.625244, 0.0, 27.835838], [15.767212, 1.5035, 18.621702], [19.185487, 1.5035, 23.264049], [2.120995, 1.5035, 0.028839], [10.178176, 0.0, 15.735813], [13.596451, 0.0, 20.37816], [17.014726, 0.0, 25.020507], [17.648015, 1.5035, 15.71286], [6.467968, 1.5035, 20.355207], [9.886243, 1.5035, 24.997554], [13.538297, 0.0, 16.838479], [16.956572, 0.0, 21.480826], [5.776525, 0.0, 26.123173], [6.54498, 1.5035, 16.715435], [9.963255, 1.5035, 21.357782], [13.38153, 1.5035, 26.000129]]}, "structure_after_relaxing_A": {"symbols": ["O", "O", "O", "O", "O", "O", "O", "O", "O", "O", "O", "O", "O", "O", "O", "O", "O", "O", "O", "O", "O", "O", "O", "O", "O", "O", "O", "O", "O", "O", "O", "O", "O", "O", "O", "O", "Al", "Al", "Al", "Ga", "Ga", "Ga", "Al", "Al", "Al", "Ga", "Ga", "Ga", "Ga", "Ga", "Ga", "Ga", "Ga", "Ga", "Ga", "Ga", "Ga", "Ga", "Ga", "Ga", "O", "O", "O", "O", "O", "O", "O", "O", "O", "O", "O", "O", "O", "O", "O", "O", "O", "O", "O", "O", "O", "O", "O", "O", "O", "O", "O", "O", "O", "O", "O", "O", "O", "O", "O", "O", "In", "In", "In", "Al", "Al", "Al", "Al", "Al", "Al", "Al", "Al", "Al", "Al", "Al", "Al", "Ga", "Ga", "Ga", "Al", "Al", "Al", "Ga", "Ga", "Ga"], "cell": [[14.598322, 0.0, 0.0], [0.0, 3.007, 0.0], [5.884445, 0.0, 27.877557]], "positions": [[3.26651, -0.0, 0.94268], [6.747688, 0.0, 5.634702], [10.141764, -0.0, 10.286921], [10.517268, 1.5035, 0.98108], [13.921645, 1.5035, 5.657478], [2.74637, 1.5035, 10.263149], [12.928068, 0.0, 1.003579], [1.728634, 0.0, 5.692191], [5.121899, -0.0, 10.367796], [5.629675, 1.5035, 0.965529], [9.061015, 1.5035, 5.612234], [12.439029, 1.5035, 10.240384], [8.168202, 0.0, 1.174881], [11.585209, 0.0, 5.845456], [15.002887, -0.0, 10.516018], [0.900909, 1.5035, 1.217076], [4.267866, 1.5035, 5.875997], [7.65699, 1.5035, 10.500996], [9.82757, 0.0, 3.440813], [13.241056, 0.0, 8.10506], [16.888651, 0.0, 12.668764], [2.554124, 1.5035, 3.429287], [5.960077, 1.5035, 8.074518], [9.30212, 1.5035, 12.718517], [5.070551, -0.0, 3.592856], [8.499308, 0.0, 8.258325], [11.783393, -0.0, 12.996502], [12.346281, 1.5035, 3.684842], [15.765249, 1.5035, 8.338282], [4.731526, 1.5035, 12.978394], [14.665601, 0.0, 3.650251], [3.480254, 0.0, 8.315814], [7.008716, 0.0, 12.970959], [7.488854, 1.5035, 3.63585], [10.904619, 1.5035, 8.293038], [14.097929, 1.5035, 12.87755], [4.960805, -0.0, 0.018044], [8.417592, 0.0, 4.650635], [11.805872, -0.0, 9.281714], [12.255942, 1.5035, -0.029401], [1.06382, 1.5035, 4.672768], [4.478158, 1.5035, 9.294457], [12.998803, 0.0, 4.634561], [16.408673, 0.0, 9.29988], [5.35643, 0.0, 13.939725], [5.740967, 1.5035, 4.607631], [9.164123, 1.5035, 9.277748], [12.409114, 1.5035, 14.029925], [14.599041, 0.0, 1.773633], [3.390023, 0.0, 6.456306], [6.804123, -0.0, 11.119439], [7.290556, 1.5035, 1.766414], [10.706545, 1.5035, 6.428083], [14.07772, 1.5035, 11.022921], [3.40445, 0.0, 2.805143], [6.83792, 0.0, 7.49421], [10.180116, -0.0, 12.148508], [10.708657, 1.5035, 2.85066], [14.119719, 1.5035, 7.522433], [3.138681, 1.5035, 12.080514], [13.34617, 0.0, 15.089096], [16.69914, 0.0, 19.69077], [5.53576, 0.0, 24.333275], [6.290599, 1.5035, 14.901318], [9.718291, 1.5035, 19.511073], [13.121175, 1.5035, 24.200405], [8.587646, -0.0, 14.941422], [12.019506, 0.0, 19.547635], [15.447343, 0.0, 24.170677], [15.930297, 1.5035, 15.152881], [4.75569, 1.5035, 19.802565], [8.211788, 1.5035, 24.464686], [3.936974, -0.0, 15.163912], [7.358884, 0.0, 19.779068], [10.77397, 0.0, 24.394106], [10.904943, 1.5035, 15.244065], [14.365573, 1.5035, 19.860346], [17.795918, 1.5035, 24.52337], [5.677066, -0.0, 17.313418], [9.087686, 0.0, 21.932313], [12.2736, -0.0, 26.663346], [12.768916, 1.5035, 17.364374], [16.182859, 1.5035, 22.002364], [19.666114, 1.5035, 26.650913], [15.106861, 0.0, 17.714517], [18.507759, 0.0, 22.339154], [7.43973, 0.0, 26.91565], [8.15342, 1.5035, 17.598707], [11.558502, 1.5035, 22.239361], [14.821525, 1.5035, 26.900609], [10.414497, -0.0, 17.557342], [13.82764, 0.0, 22.181719], [17.121591, -0.0, 26.822712], [17.465009, 1.5035, 17.569913], [6.286069, 1.5035, 22.205178], [9.906044, 1.5035, 26.901087], [15.21516, 0.0, 13.927556], [4.002794, 0.0, 18.607449], [7.440995, 0.0, 23.266673], [7.943204, 1.5035, 13.958966], [11.368385, 1.5035, 18.552224], [14.784804, 1.5035, 23.218448], [8.790918, -0.0, 18.568204], [12.206969, 0.0, 23.193491], [15.482955, -0.0, 27.85693], [15.780468, 1.5035, 18.640528], [19.185487, 1.5035, 23.264049], [2.280596, 1.5035, -0.064758], [10.151601, -0.0, 15.773806], [13.596451, 0.0, 20.37816], [17.002553, -0.0, 25.012509], [17.633913, 1.5035, 15.721368], [6.467968, 1.5035, 20.355207], [9.93152, 1.5035, 25.037832], [13.562343, -0.0, 16.875134], [16.956572, 0.0, 21.480826], [5.840564, 0.0, 26.11818], [6.546072, 1.5035, 16.741708], [9.963255, 1.5035, 21.357782], [13.183876, 1.5035, 26.085643]]}}, "run_times": ["r²SCAN relaxation of a strained layer in the DFT code, 2 runs (20 atoms): 19 to 33 s each on 16 vCPUs (AMD EPYC).", "r²SCAN bands and permittivity of a strained layer in the DFT code, 2 runs (20 atoms): 44 to 104 s each on 16 vCPUs (AMD EPYC, Intel Xeon).", "r²SCAN, HSE06, dielectric-dependent hybrid and spin–orbit levels of a strained layer in the DFT code, 2 runs (20 atoms): 35 to 77 s each on 16 vCPUs (AMD EPYC, Intel Xeon).", "r²SCAN relaxation of the superlattice (120 atoms): 114 s on 16 vCPUs (Intel Xeon)."]}